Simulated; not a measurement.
{"series": "Core levels of the products of the adsorption of AcOH on bixbyite Y₂O₃(111)", "what_changes": "how the surface is ended", "about": "These values are gathered from the members' own records, and the series may have further members that aren't given here. A pair of members is compared in the methods that have both. The methods disagree on it if two put it in opposite orders, each by more than any stated margin, and it's otherwise too close to tell if one is within that margin. Signs are counted likewise. A percentage is null where the mean size is within the margin. Agreement between methods doesn't show that they're right.", "quantities": [{"quantity": "O 1s binding energy from the clean face's vacuum level, in eV", "methods_and_checks": ["Plane-wave PAW DFT in VASP 6.6.1, as the difference of total energies with and without a core hole, corrected on a surface for the hole's periodic images. Each functional takes the same structure, which r²SCAN+rVV10 in our DFT code relaxed, mostly from a learned potential's proposal. Each element's binding energies are tied to one measured line, so the functionals' agreement on their size shows little, and it's their changes between members that test them. The runs have a frozen core, and on our test molecules r²SCAN's 2p shifts of Al, Si, P and S were on average 6 to 7% larger than all-electron PySCF's, by up to 0.6 eV, and some metals' were off by as large a share or more. A small shift whose initial- and final-state parts nearly cancel can be off by a larger one. A member with unlike atoms of an element gives the sort that its note names. Unless the quantity names an element, that atom can be of another element from one member to the next, as the one that binds comes first. Outside metals each face has its own zero, its vacuum level, so a change of binding energy between faces includes that of their potentials, and spectra wouldn't show it as it stands. Members can differ in their site and coverage, and their own records have the known errors."], "members": [{"member": "bare bixbyite Y₂O₃(111)", "note": "1s of O in C2H3O2, bonded to C, and to 2 Y of the surface; its sort is unchecked against measurements", "r²SCAN": 536.79, "HSE06": 536.76, "PBEsol": 536.82}, {"member": "fluorinated bixbyite Y₂O₃(111), with 3.1 bridging F per nm²", "note": "1s of O in C2H3O2, bonded to C, and to 2 Y of the surface; its sort is unchecked against measurements", "r²SCAN": 536.64, "HSE06": 536.6, "PBEsol": 536.69}, {"member": "hydroxylated bixbyite Y₂O₃(111), with 3.1 bridging OH per nm²", "note": "1s of O in C2H3O2, bonded to C, and to 2 Y of the surface; its sort is unchecked against measurements", "r²SCAN": 535.88, "HSE06": 535.83, "PBEsol": 535.92}], "agreement": {"margin": 0.1, "all methods": {"on_each_member's_sign": {"agree": 3, "disagree": 0}, "on_each_pair's_order": {"agree": 3, "disagree": 0}}, "HSE06 against r²SCAN": {"on_each_member's_sign": {"agree": 3, "disagree": 0}, "on_each_pair's_order": {"agree": 3, "disagree": 0}, "mean_difference": -0.04, "mean_absolute_difference_as_percent_of_the_mean_size": 0.0, "mean_absolute_difference_in_changes_between_members_as_percent_of_their_mean_size": 2.2}, "PBEsol against r²SCAN": {"on_each_member's_sign": {"agree": 3, "disagree": 0}, "on_each_pair's_order": {"agree": 3, "disagree": 0}, "mean_difference": 0.04, "mean_absolute_difference_as_percent_of_the_mean_size": 0.0, "mean_absolute_difference_in_changes_between_members_as_percent_of_their_mean_size": 2.2}}}, {"quantity": "shift from free AcOH's O bonded to C, in eV", "methods_and_checks": ["Plane-wave PAW DFT in VASP 6.6.1, as the difference of total energies with and without a core hole, corrected on a surface for the hole's periodic images. Each functional takes the same structure, which r²SCAN+rVV10 in our DFT code relaxed, mostly from a learned potential's proposal. Each element's binding energies are tied to one measured line, so the functionals' agreement on their size shows little, and it's their changes between members that test them. The runs have a frozen core, and on our test molecules r²SCAN's 2p shifts of Al, Si, P and S were on average 6 to 7% larger than all-electron PySCF's, by up to 0.6 eV, and some metals' were off by as large a share or more. A small shift whose initial- and final-state parts nearly cancel can be off by a larger one. A member with unlike atoms of an element gives the sort that its note names. Unless the quantity names an element, that atom can be of another element from one member to the next, as the one that binds comes first. Outside metals each face has its own zero, its vacuum level, so a change of binding energy between faces includes that of their potentials, and spectra wouldn't show it as it stands. Members can differ in their site and coverage, and their own records have the known errors."], "members": [{"member": "bare bixbyite Y₂O₃(111)", "note": "1s of O in C2H3O2, bonded to C, and to 2 Y of the surface; counted from free AcOH's O bonded to C; its sort is unchecked against measurements", "r²SCAN": -1.4, "HSE06": -1.44, "PBEsol": -1.44}, {"member": "fluorinated bixbyite Y₂O₃(111), with 3.1 bridging F per nm²", "note": "1s of O in C2H3O2, bonded to C, and to 2 Y of the surface; counted from free AcOH's O bonded to C; its sort is unchecked against measurements", "r²SCAN": -1.54, "HSE06": -1.59, "PBEsol": -1.57}, {"member": "hydroxylated bixbyite Y₂O₃(111), with 3.1 bridging OH per nm²", "note": "1s of O in C2H3O2, bonded to C, and to 2 Y of the surface; counted from free AcOH's O bonded to C; its sort is unchecked against measurements", "r²SCAN": -2.3, "HSE06": -2.37, "PBEsol": -2.34}], "agreement": {"margin": 0.1, "all methods": {"on_each_member's_sign": {"agree": 3, "disagree": 0}, "on_each_pair's_order": {"agree": 3, "disagree": 0}}, "HSE06 against r²SCAN": {"on_each_member's_sign": {"agree": 3, "disagree": 0}, "on_each_pair's_order": {"agree": 3, "disagree": 0}, "mean_difference": -0.0533, "mean_absolute_difference_as_percent_of_the_mean_size": 3.1, "mean_absolute_difference_in_changes_between_members_as_percent_of_their_mean_size": 3.3}, "PBEsol against r²SCAN": {"on_each_member's_sign": {"agree": 3, "disagree": 0}, "on_each_pair's_order": {"agree": 3, "disagree": 0}, "mean_difference": -0.0367, "mean_absolute_difference_as_percent_of_the_mean_size": 2.1, "mean_absolute_difference_in_changes_between_members_as_percent_of_their_mean_size": 1.1}}}, {"quantity": "C 1s binding energy from the clean face's vacuum level, in eV", "methods_and_checks": ["Plane-wave PAW DFT in VASP 6.6.1, as the difference of total energies with and without a core hole, corrected on a surface for the hole's periodic images. Each functional takes the same structure, which r²SCAN+rVV10 in our DFT code relaxed, mostly from a learned potential's proposal. Each element's binding energies are tied to one measured line, so the functionals' agreement on their size shows little, and it's their changes between members that test them. The runs have a frozen core, and on our test molecules r²SCAN's 2p shifts of Al, Si, P and S were on average 6 to 7% larger than all-electron PySCF's, by up to 0.6 eV, and some metals' were off by as large a share or more. A small shift whose initial- and final-state parts nearly cancel can be off by a larger one. A member with unlike atoms of an element gives the sort that its note names. Unless the quantity names an element, that atom can be of another element from one member to the next, as the one that binds comes first. Outside metals each face has its own zero, its vacuum level, so a change of binding energy between faces includes that of their potentials, and spectra wouldn't show it as it stands. Members can differ in their site and coverage, and their own records have the known errors."], "members": [{"member": "bare bixbyite Y₂O₃(111)", "note": "1s of C in C2H3O2, bonded to 2 O and C; its own record has a doubt; its sort is unchecked against measurements. Its energy was slow to settle, probably as electrons drifted into a level that the hole pulls down, so every functional's value may include some or all of that transfer. Its values, but for PBEsol's, are from a second start, which stops sooner, with less transfer of electrons, and where a transfer is real the first may be the better.", "r²SCAN": 293.58, "HSE06": 293.9, "PBEsol": 293.38}, {"member": "fluorinated bixbyite Y₂O₃(111), with 3.1 bridging F per nm²", "note": "1s of C in C2H3O2, bonded to 2 O and C; its own record has a doubt; its sort is unchecked against measurements. Its energy was slow to settle, probably as electrons drifted into a level that the hole pulls down, so every functional's value may include some or all of that transfer.", "r²SCAN": 293.5, "HSE06": 293.84, "PBEsol": 293.39}, {"member": "hydroxylated bixbyite Y₂O₃(111), with 3.1 bridging OH per nm²", "note": "1s of C in C2H3O2, bonded to 2 O and C; its own record has a doubt; its sort is unchecked against measurements. Its energy was slow to settle, probably as electrons drifted into a level that the hole pulls down, so every functional's value may include some or all of that transfer.", "r²SCAN": 292.72, "HSE06": 293.07, "PBEsol": 292.6}], "agreement": {"margin": 0.1, "all methods": {"on_each_member's_sign": {"agree": 3, "disagree": 0}, "on_each_pair's_order": {"agree": 2, "disagree": 0, "too_close_to_tell": 1}}, "HSE06 against r²SCAN": {"on_each_member's_sign": {"agree": 3, "disagree": 0}, "on_each_pair's_order": {"agree": 2, "disagree": 0, "too_close_to_tell": 1}, "mean_difference": 0.337, "mean_absolute_difference_as_percent_of_the_mean_size": 0.1, "mean_absolute_difference_in_changes_between_members_as_percent_of_their_mean_size": 3.5}, "PBEsol against r²SCAN": {"on_each_member's_sign": {"agree": 3, "disagree": 0}, "on_each_pair's_order": {"agree": 2, "disagree": 0, "too_close_to_tell": 1}, "mean_difference": -0.143, "mean_absolute_difference_as_percent_of_the_mean_size": 0.0, "mean_absolute_difference_in_changes_between_members_as_percent_of_their_mean_size": 10.5}}}, {"quantity": "shift from free AcOH's C bonded to 2 O and C, in eV", "methods_and_checks": ["Plane-wave PAW DFT in VASP 6.6.1, as the difference of total energies with and without a core hole, corrected on a surface for the hole's periodic images. Each functional takes the same structure, which r²SCAN+rVV10 in our DFT code relaxed, mostly from a learned potential's proposal. Each element's binding energies are tied to one measured line, so the functionals' agreement on their size shows little, and it's their changes between members that test them. The runs have a frozen core, and on our test molecules r²SCAN's 2p shifts of Al, Si, P and S were on average 6 to 7% larger than all-electron PySCF's, by up to 0.6 eV, and some metals' were off by as large a share or more. A small shift whose initial- and final-state parts nearly cancel can be off by a larger one. A member with unlike atoms of an element gives the sort that its note names. Unless the quantity names an element, that atom can be of another element from one member to the next, as the one that binds comes first. Outside metals each face has its own zero, its vacuum level, so a change of binding energy between faces includes that of their potentials, and spectra wouldn't show it as it stands. Members can differ in their site and coverage, and their own records have the known errors."], "members": [{"member": "bare bixbyite Y₂O₃(111)", "note": "1s of C in C2H3O2, bonded to 2 O and C; counted from free AcOH's C bonded to 2 O and C; its own record has a doubt; its sort is unchecked against measurements. Its energy was slow to settle, probably as electrons drifted into a level that the hole pulls down, so every functional's value may include some or all of that transfer. Its values, but for PBEsol's, are from a second start, which stops sooner, with less transfer of electrons, and where a transfer is real the first may be the better.", "r²SCAN": -1.68, "HSE06": -1.58, "PBEsol": -1.79}, {"member": "fluorinated bixbyite Y₂O₃(111), with 3.1 bridging F per nm²", "note": "1s of C in C2H3O2, bonded to 2 O and C; counted from free AcOH's C bonded to 2 O and C; its own record has a doubt; its sort is unchecked against measurements. Its energy was slow to settle, probably as electrons drifted into a level that the hole pulls down, so every functional's value may include some or all of that transfer.", "r²SCAN": -1.76, "HSE06": -1.64, "PBEsol": -1.78}, {"member": "hydroxylated bixbyite Y₂O₃(111), with 3.1 bridging OH per nm²", "note": "1s of C in C2H3O2, bonded to 2 O and C; counted from free AcOH's C bonded to 2 O and C; its own record has a doubt; its sort is unchecked against measurements. Its energy was slow to settle, probably as electrons drifted into a level that the hole pulls down, so every functional's value may include some or all of that transfer.", "r²SCAN": -2.54, "HSE06": -2.4, "PBEsol": -2.57}], "agreement": {"margin": 0.1, "all methods": {"on_each_member's_sign": {"agree": 3, "disagree": 0}, "on_each_pair's_order": {"agree": 2, "disagree": 0, "too_close_to_tell": 1}}, "HSE06 against r²SCAN": {"on_each_member's_sign": {"agree": 3, "disagree": 0}, "on_each_pair's_order": {"agree": 2, "disagree": 0, "too_close_to_tell": 1}, "mean_difference": 0.12, "mean_absolute_difference_as_percent_of_the_mean_size": 6.0, "mean_absolute_difference_in_changes_between_members_as_percent_of_their_mean_size": 4.7}, "PBEsol against r²SCAN": {"on_each_member's_sign": {"agree": 3, "disagree": 0}, "on_each_pair's_order": {"agree": 2, "disagree": 0, "too_close_to_tell": 1}, "mean_difference": -0.0533, "mean_absolute_difference_as_percent_of_the_mean_size": 2.7, "mean_absolute_difference_in_changes_between_members_as_percent_of_their_mean_size": 10.5}}}, {"quantity": "shift from free AcOH's C bonded to 3 H and C, in eV", "methods_and_checks": ["Plane-wave PAW DFT in VASP 6.6.1, as the difference of total energies with and without a core hole, corrected on a surface for the hole's periodic images. Each functional takes the same structure, which r²SCAN+rVV10 in our DFT code relaxed, mostly from a learned potential's proposal. Each element's binding energies are tied to one measured line, so the functionals' agreement on their size shows little, and it's their changes between members that test them. The runs have a frozen core, and on our test molecules r²SCAN's 2p shifts of Al, Si, P and S were on average 6 to 7% larger than all-electron PySCF's, by up to 0.6 eV, and some metals' were off by as large a share or more. A small shift whose initial- and final-state parts nearly cancel can be off by a larger one. A member with unlike atoms of an element gives the sort that its note names. Unless the quantity names an element, that atom can be of another element from one member to the next, as the one that binds comes first. Outside metals each face has its own zero, its vacuum level, so a change of binding energy between faces includes that of their potentials, and spectra wouldn't show it as it stands. Members can differ in their site and coverage, and their own records have the known errors."], "members": [{"member": "bare bixbyite Y₂O₃(111)", "note": "1s of C in C2H3O2, bonded to 3 H and C; counted from free AcOH's C bonded to 3 H and C; its sort is unchecked against measurements", "r²SCAN": -1.05, "HSE06": -1.02, "PBEsol": -1.09}, {"member": "fluorinated bixbyite Y₂O₃(111), with 3.1 bridging F per nm²", "note": "1s of C in C2H3O2, bonded to 3 H and C; counted from free AcOH's C bonded to 3 H and C; its sort is unchecked against measurements", "r²SCAN": -1.16, "HSE06": -1.15, "PBEsol": -1.18}, {"member": "hydroxylated bixbyite Y₂O₃(111), with 3.1 bridging OH per nm²", "note": "1s of C in C2H3O2, bonded to 3 H and C; counted from free AcOH's C bonded to 3 H and C; its sort is unchecked against measurements", "r²SCAN": -1.64, "HSE06": -1.62, "PBEsol": -1.66}], "agreement": {"margin": 0.1, "all methods": {"on_each_member's_sign": {"agree": 3, "disagree": 0}, "on_each_pair's_order": {"agree": 2, "disagree": 0, "too_close_to_tell": 1}}, "HSE06 against r²SCAN": {"on_each_member's_sign": {"agree": 3, "disagree": 0}, "on_each_pair's_order": {"agree": 3, "disagree": 0}, "mean_difference": 0.02, "mean_absolute_difference_as_percent_of_the_mean_size": 1.6, "mean_absolute_difference_in_changes_between_members_as_percent_of_their_mean_size": 3.4}, "PBEsol against r²SCAN": {"on_each_member's_sign": {"agree": 3, "disagree": 0}, "on_each_pair's_order": {"agree": 2, "disagree": 0, "too_close_to_tell": 1}, "mean_difference": -0.0267, "mean_absolute_difference_as_percent_of_the_mean_size": 2.1, "mean_absolute_difference_in_changes_between_members_as_percent_of_their_mean_size": 3.4}}}, {"quantity": "shift from the substrate's own line, of a surface atom that the species has changed, in eV", "methods_and_checks": ["Plane-wave PAW DFT in VASP 6.6.1, as the difference of total energies with and without a core hole, corrected on a surface for the hole's periodic images. Each functional takes the same structure, which r²SCAN+rVV10 in our DFT code relaxed, mostly from a learned potential's proposal. Each element's binding energies are tied to one measured line, so the functionals' agreement on their size shows little, and it's their changes between members that test them. The runs have a frozen core, and on our test molecules r²SCAN's 2p shifts of Al, Si, P and S were on average 6 to 7% larger than all-electron PySCF's, by up to 0.6 eV, and some metals' were off by as large a share or more. A small shift whose initial- and final-state parts nearly cancel can be off by a larger one. A member with unlike atoms of an element gives the sort that its note names. Unless the quantity names an element, that atom can be of another element from one member to the next, as the one that binds comes first. Outside metals each face has its own zero, its vacuum level, so a change of binding energy between faces includes that of their potentials, and spectra wouldn't show it as it stands. Members can differ in their site and coverage, and their own records have the known errors."], "members": [{"member": "bare bixbyite Y₂O₃(111)", "note": "3d5/2 of surface Y bonded to 5 O, and to O of the species; its sort is unchecked against measurements", "r²SCAN": 0.28, "HSE06": 0.29, "PBEsol": 0.27}, {"member": "fluorinated bixbyite Y₂O₃(111), with 3.1 bridging F per nm²", "note": "3d5/2 of surface Y bonded to 5 O, and to O of the species; its sort is unchecked against measurements", "r²SCAN": 0.51, "HSE06": 0.52, "PBEsol": 0.49}, {"member": "hydroxylated bixbyite Y₂O₃(111), with 3.1 bridging OH per nm²", "note": "3d5/2 of surface Y bonded to 5 O, and to O of the species; its sort is unchecked against measurements", "r²SCAN": 0.57, "HSE06": 0.61, "PBEsol": 0.52}], "agreement": {"margin": 0.1, "all methods": {"on_each_member's_sign": {"agree": 3, "disagree": 0}, "on_each_pair's_order": {"agree": 2, "disagree": 0, "too_close_to_tell": 1}}, "HSE06 against r²SCAN": {"on_each_member's_sign": {"agree": 3, "disagree": 0}, "on_each_pair's_order": {"agree": 2, "disagree": 0, "too_close_to_tell": 1}, "mean_difference": 0.02, "mean_absolute_difference_as_percent_of_the_mean_size": 4.4, "mean_absolute_difference_in_changes_between_members_as_percent_of_their_mean_size": 10.3}, "PBEsol against r²SCAN": {"on_each_member's_sign": {"agree": 3, "disagree": 0}, "on_each_pair's_order": {"agree": 2, "disagree": 0, "too_close_to_tell": 1}, "mean_difference": -0.0267, "mean_absolute_difference_as_percent_of_the_mean_size": 5.9, "mean_absolute_difference_in_changes_between_members_as_percent_of_their_mean_size": 13.8}}}]}